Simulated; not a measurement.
{"formula": "Sr8PtSi2O14", "space_group": "C2", "property": "spontaneous polarisation and its reversal", "method": {"name": "r²SCAN, by the Berry phase along a path from a relaxed non-polar structure, at 0 K", "program": "The DFT code, with our own scripts for that structure, the path, the branch and the barrier", "known_error": "In our tests on 22 ferroelectric phases, the polarisation at 0 K was typically 28% from the one measured at finite temperature and usually too high, by half or more in all five with barriers under 5 meV per atom. At worst it was 6.6 times the measured one in SrBi₂Ta₂O₉ and 3.5 times in Sn₂P₂S₆, or 1.9 and 2.3 times other published values, which we took up only after seeing those misses. No measurement tests the barrier or the field."}, "notes": ["The polarisation is the change from the reference, a non-polar structure halfway to the reversed crystal, on the one branch that the Berry phase follows over 7 points of a path from there to the crystal, which are interpolated and not relaxed. It is the charge that this route carries, and one that moves other atoms, or turns whole molecules, can give another size or the opposite sign.", "The reference was relaxed with its symmetry held, and is given with its own axes, origin and order of sites.", "The reference is the top of the path. Another route could be easier.", "The ideal field comes from the path's steepest slope of the energy against the polarisation, with the whole crystal turning over at once. Real crystals switch at far lower fields, by moving the walls between domains, if they don't break down first.", "The search went on to far references, which take a large shear, or a shift of over 1.2 Å for some atom or 0.56 Å as a root mean square.", "Of two far references that were found, DFT was given only the one that a learned potential, PET-OMat, chose after relaxing each itself. No value here is the potential's.", "The values leave out spin–orbit coupling.", "The remaining notes are on the crystal's structure and ground state.", "In our tests on compounds of Rh, Ir, Pd, Pt or Au with oxygen or a halogen, the gap in r²SCAN was typically 30 to 50% narrower than HSE06's, which may itself be too wide."], "values": {"spontaneous_polarisation_μC_per_cm2": 2.4, "switching_barrier_upper_bound_meV_per_atom": 1.4, "polar_well_depth_upper_bound_meV_per_atom": 1.4, "ideal_switching_field_upper_bound_MV_per_cm": 13.0, "its_components_along_the_axes_μC_per_cm2": {"b": 2.4}, "quanta_between_branches_μC_per_cm2": {"b": 25.2}, "shifts_along_the_polarisation_Å": {"Sr1": 0.07, "Sr2": -0.04, "Sr3": 0.08, "Sr4": 0.05, "Pt": 0.07, "Si": -0.05, "O1": 0.09, "O2": 0.05, "O3": 0.08, "O4": 0.19, "O5": 0.23, "O6": -0.27, "O7": -0.37}, "reference_band_gap_eV": 2.78, "reference_energy_above_the_crystal_meV_per_atom": 1.4, "reference_structure": {"space_group": "C2/m", "cell": {"a": 19, "b": 5.743, "c": 7.146, "beta": 111.53}, "sites": [["Sr", "4i", 0.0935, 0, 0.4671], ["Sr", "4i", 0.1689, 0, 0.0034], ["Sr", "4i", 0.3147, 0, 0.6962], ["Sr", "4i", 0.4779, 0, 0.1976], ["Pt", "2a", 0, 0, 0], ["Si", "4i", 0.3321, 0, 0.294], ["O", "4i", 0.0397, 0, 0.7625], ["O", "4i", 0.3268, 0, 0.062], ["O", "4i", 0.418, 0, 0.4574], ["O", "8j", 0.0811, 0.2356, 0.1464], ["O", "8j", 0.2106, 0.2684, 0.668]]}}, "structure": {"cell": {"a": 18.93, "b": 5.729, "c": 7.183, "beta": 110.54}, "sites": [["Sr", "4c", 0.0225, 0, 0.8007], ["Sr", "4c", 0.0924, 0.4808, 0.4596], ["Sr", "4c", 0.167, 0.5014, 0.9956], ["Sr", "4c", 0.1852, 0.9958, 0.292], ["Pt", "2a", 0, 0.5003, 0], ["Si", "4c", 0.1712, 0.9787, 0.7063], ["O", "4c", 0.0383, 0.5033, 0.7598], ["O", "4c", 0.0802, 0.261, 0.1414], ["O", "4c", 0.0799, 0.7381, 0.1406], ["O", "4c", 0.0874, 0.0205, 0.541], ["O", "4c", 0.1737, 0.0283, 0.9315], ["O", "4c", 0.1974, 0.7086, 0.6965], ["O", "4c", 0.2302, 0.1551, 0.6565]], "relaxed_in": "r²SCAN", "starting_structure": "a calculated one from the Materials Project"}, "ground_state": {"method": "r²SCAN", "program": "dft", "energy_above_hull_meV_per_atom": 3, "magnetic_order": "none"}, "notes_on_the_results": {"notes": ["The shifts of the crystal's sites run from the reference to the crystal, and are measured from the mean of the O atoms. The largest shift in any direction is 0.55 Å, of O.", "The path has a gap at every point that was calculated.", "A far one, in space group P-1, lies 437 meV per atom above the crystal. It gives no polarisation, since it has no gap, or one under 0.15 eV, in r²SCAN (whose gaps are usually too narrow)."]}, "run_times": {"this_property": ["r²SCAN relaxation, 3 runs (25 atoms): from 10 s (24 k-points, 6 steps) to 46 s (36 k-points, 21 steps) on 16 vCPUs (AMD EPYC), summing to 77 s.", "r²SCAN single point, 2 runs (25 atoms): 12 s (120 k-points) and 33 s (240 k-points) on 16 vCPUs (AMD EPYC).", "r²SCAN single point with band energies, 2 runs (25 atoms, 24 k-points): 10 s (bands at 63 k-points) and 10 s (bands at 31 k-points) on 16 vCPUs (AMD EPYC).", "r²SCAN single point with Berry-phase polarisation, 7 runs (25 atoms, 100 k-points): 46 to 63 s each on 16 vCPUs (AMD EPYC), summing to 6.4 min.", "The learned potential PET-OMat, screening of polarisation-switching paths (25 atoms, 2 paths): 37 s on 4 vCPUs (AMD EPYC).", "Together these used 2.4 vCPU-hours."]}}